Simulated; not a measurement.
{"material": "amorphous La₄₆Si₃₅Ti₁₉ oxide", "nominal_atomic_percent": {"La": 16.61, "O": 63.9, "Si": 12.64, "Ti": 6.86}, "how_its_cells_were_made": "The learned potential PET-MAD-S 1.6 cooled 6 melts of about 99 atoms (starting temperature 3700 to 4000 K) at 80 to 88 K/ps, with its pressure corrected to DFT's, to 45% of their starting temperature, and then to 300 K in a few ps. VASP, in r²SCAN+rVV10 without spin, then relaxed each glass's atoms and volume at 0 K. Springs kept the hot anions from pairing. So fast a quench leaves more disorder than a real glass has, and the composition may really crystallise or unmix.", "cells": 6, "density": {"method": "The volume that VASP's r²SCAN+rVV10 gave after the learned potential's quench.", "known_error": "It was 4% from the measured density (root mean square) in 45 oxide glasses and dense films.", "g_per_cm3": 4.74}, "thermal_conductivity": {"method": "Calculated by the harmonic theory of Allen and Feldman, in r²SCAN+rVV10 without spin, by our plane-wave PAW DFT code. That relaxed each cell's atoms again at its volume, to 0.003 eV/Å, and found its force constants by perturbation theory, at 500 eV and Γ. They were interpolated to 4×4×4 wavevectors, with the long-ranged forces of the Born charges. A mode's diffusivity sums its couplings to the others by the heat flux, and we gave that sum's delta function a Gaussian's standard deviation of 1.1 to 1.2 meV, which is four spacings of the lower half of the modes. The modes have Bose–Einstein statistics, and the structure is frozen at every temperature. Anharmonicity, the long free paths of sound waves, any electrons' heat and a film's interfaces are left out.", "known_error": "It usually reads low, and it failed its check on films. For about 55 bulk oxide glasses at room temperature, it gave a median 0.8 of the measured value, and 0.65 to 1.1 for eight in ten. About a quarter of those were measured as diffusivities, which we multiplied by our own heat capacities. For 19 oxide and nitride films the median was 0.8 too, but that range was 0.5 to 1.6, and it predicted the changes between one laboratory's films no better than assuming none. In–Zn and In–Ga–Zn oxides read 0.45 to 0.75, and no oxide of Hf or Zr could be checked. Other temperatures are nearly unchecked, and the cold values can be much lower still, as Si₃N₄'s was at 100 K.", "numerical_tests": "In tests on three to fourteen oxide cells each, other k-points, a higher cutoff or HSE06 moved the value at 300 K by under 2%. Twice the atoms moved Al₂O₃'s by 2%, and SiO₂'s by −1 ± 8%. VASP's force constants, with our own sum, agreed within 3% in two cells.", "cautions": ["Some of these results are doubtful; see the notes after them."], "at_300_k_w_per_m_k": 0.667, "its_standard_error_over_the_cells": 0.007, "by_cell_at_300_k_w_per_m_k": {"1": 0.68, "2": 0.661, "3": 0.695, "4": 0.65, "5": 0.662, "6": 0.655}, "thermal_diffusivity_at_300_k_mm2_per_s": 0.314, "by_temperature_w_per_m_k": {"100 K": 0.37, "150 K": 0.488, "200 K": 0.569, "250 K": 0.626, "300 K": 0.667, "400 K": 0.721, "500 K": 0.752, "600 K": 0.771}, "notes_on_the_results": {"cautions": ["In cells 3 and 5, some interpolated modes away from Γ are imaginary, and are left out."]}}, "minimum_thermal_conductivity": {"method": "Cahill and Pohl's formula, for comparison, with the speeds of sound from Voigt's averages of VASP's r²SCAN+rVV10 elastic constants. For those a learned potential proposed how the ions follow a strain.", "known_error": "For about 75 oxides and nitrides, the value at 300 K was a median 1.0 times the measured one, and 0.7 to 1.6 for eight in ten. Such cells' Young's moduli average about a fifth under the measured ones, so the speeds are probably a tenth low.", "longitudinal_and_transverse_speeds_km_per_s": [5.04, 2.53], "at_300_k_w_per_m_k": 0.87, "at_high_temperature_w_per_m_k": 0.97}, "thermodynamics": {"method": "Our harmonic sums over the same r²SCAN+rVV10 modes of our DFT code, at constant volume.", "known_error": "They weren't checked against measurements. They leave out anharmonicity, expansion, the glass transition and the configurational entropy.", "heat_capacity_j_per_g_k": {"100 K": 0.198, "150 K": 0.288, "200 K": 0.356, "250 K": 0.409, "300 K": 0.449, "400 K": 0.504, "500 K": 0.539, "600 K": 0.561}, "vibrational_entropy_at_300_k_j_per_k_and_mole_of_atoms": 19.9, "zero_point_energy_mev_per_atom": 75.6}, "vibrations": {"method": "Our sums over the same harmonic r²SCAN+rVV10 modes and Allen–Feldman diffusivities of our DFT code, with the cells pooled. A participation ratio is 1 where all atoms share a mode's energy equally.", "known_error": "They weren't checked against measurements. In four cells of various glasses, VASP's wavenumbers agreed within about 5 cm⁻¹ (root mean square). So small a cell describes the lowest band poorly, and overstates a localised mode's participation ratio.", "columns": ["per cent of the modes", "their mean diffusivity in mm²/s", "per cent of the conductivity at 300 K", "their mean participation ratio at Γ", "per cent of the infrared intensity at Γ, by the Born charges of every cell"], "by_wavenumber_per_cm": {"0 to 100": [10.6, 0.553, 25.7, 0.2, 1.3], "100 to 200": [18.6, 0.358, 28.1, 0.36, 9.2], "200 to 300": [15.8, 0.267, 16.6, 0.41, 9.9], "300 to 400": [13.2, 0.251, 11.6, 0.35, 10.5], "400 to 500": [11.4, 0.253, 8.8, 0.35, 13.5], "500 to 600": [8.1, 0.242, 5.1, 0.31, 8.4], "600 to 700": [3.9, 0.175, 1.5, 0.16, 8.2], "700 to 800": [3.5, 0.117, 0.7, 0.1, 7.2], "800 to 900": [5.3, 0.084, 0.6, 0.1, 10.6], "900 to 1000": [6.7, 0.159, 1.0, 0.13, 14.8], "1000 to 1100": [2.7, 0.169, 0.4, 0.09, 5.6], "1100 to 1200": [0.2, 0.066, 0.0, 0.03, 0.7]}}, "dielectric_response": {"method": "Perturbation theory in r²SCAN+rVV10 by our DFT code, on a shifted 2×2×2 mesh, with the ions' part from the harmonic modes at Γ. One soft mode can dominate that part in a cell, so these are medians over every cell.", "known_error": "These weren't themselves checked against measurements. In 356 oxide cells both constants were a median 2% above those of a method in VASP, whose static constant erred by about 25% against measured oxides. That one was 1.6 to 1.8 times too high for five of nine films with much La or Zr, and only 0.4 to 0.6 of the four highest measured constants, those of Nb₂O₅, SrTa₂O₆, LaLuO₃ and a bismuth borate.", "electronic_dielectric_constant": 3.66, "static_dielectric_constant": 16.4, "mean_born_charges_e": {"La": 4.16, "O": -2.17, "Si": 3.28, "Ti": 4.16}}, "run_times": ["r²SCAN+rVV10 relaxation, perturbation theory with a field and Allen–Feldman sums in our DFT code, 6 runs (97 to 102 atoms): 520 to 697 s each on 16 vCPUs (AMD EPYC, Intel Xeon)."]}